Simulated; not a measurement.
{"formula": "LaY2Mg", "space_group": "Immm", "property": "electric field gradients and quadrupole couplings", "method": {"name": "r²SCAN", "program": "dft", "known_error": "In our tests on 74 crystals, 83 quadrupole couplings of various elements lay typically 10% from the measured ones, and within 25% four times in five, though small ones can be far off."}, "notes": ["The gradients are for atoms at rest. Vzz is the tensor's principal value of largest size. A coupling is the size of eQVzz/h, for the isotope's tabulated quadrupole moment Q (Stone, IAEA, INDC(NDS)-0833, 2021)."], "caution": "Some of these results are doubtful; see the notes after them.", "structure": {"cell": {"a": 3.886, "b": 5.733, "c": 11.551}, "sites": [["La", "2a", 0, 0, 0], ["Y", "4j", 0.5, 0, 0.2742], ["Mg", "2c", 0.5, 0.5, 0]], "relaxed_in": "r²SCAN", "starting_structure": "a calculated one from the Alexandria database"}, "values": {"sites": {"La": {"Vzz_1e21_V_per_m2": -6.26, "asymmetry": 0.09, "Vzz_axis": "along b", "isotope": "139La", "quadrupole_coupling_size_MHz": 31.2, "highest_NQR_line_MHz": 6.68}, "Y": {"Vzz_1e21_V_per_m2": -4.07, "asymmetry": 0.39}, "Mg": {"Vzz_1e21_V_per_m2": -0.3, "asymmetry": 0.56, "isotope": "25Mg", "quadrupole_coupling_size_MHz": 1.43, "highest_NQR_line_MHz": 0.408}}}, "ground_state": {"method": "r²SCAN", "program": "dft", "energy_above_hull_meV_per_atom": 47, "magnetic_order": "none"}, "notes_on_the_results": {"notes": ["At Y and Mg, a coarser mesh of k-points may change the gradient by up to a quarter, or by 0.04 × 10²¹ V/m² where it is small."]}, "run_times": {"this_property": ["r²SCAN single point with electric field gradients, 2 runs (4 atoms): 8 s (3,000 k-points) and 16 s (8,192 k-points) on 16 vCPUs (AMD EPYC)."]}}